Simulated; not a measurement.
{"formula": "HfN", "space_group": "Fm-3m", "property": "sound speeds, the Debye temperature, and rough estimates of the thermal conductivity", "method": {"name": "Christoffel's equation for sound, starting from the crystal as relaxed in rev-vdW-DF2", "program": "VASP 6.6.1", "run_in": "rev-vdW-DF2", "by_quantity": ["Debye temperature, longitudinal speed of sound, transverse speed of sound: rev-vdW-DF2, from the elastic constants"], "in_general": "The elastic constants, from strained cells in the ground state's own method, give the speeds and the Debye temperature. Cahill's model gives the conductivity of a glass, and Slack's formula a rough one for the crystal, with no scattering calculated and the anharmonicity guessed from Poisson's ratio. In our test on 51 measured crystals, with r²SCAN's elastic constants, Slack's was typically off by a factor of 2.6, either way. The ground state's own program gives the stresses. Our own scripts fit the elastic constants to them, and apply the published formulas."}, "values": {"longitudinal_sound_speed_of_a_polycrystal_in_km/s": 5.99, "shear_sound_speed_of_a_polycrystal_in_km/s": 3.4, "Debye_mean_of_the_sound_speeds_in_km/s": 3.72, "highest_sound_speed_in_any_direction_in_km/s": 6.72, "lowest_sound_speed_in_any_direction_in_km/s": 2.89, "acoustic_impedance_of_a_polycrystal_in_MRayl": 82.6, "Debye_temperature_from_the_elastic_constants_in_K": 490, "least_lattice_thermal_conductivity_at_300_K_by_Cahill's_model_in_W/(m_K)": 1.17, "lattice_thermal_conductivity_at_300_K_by_Slack's_formula_in_W/(m_K)": null}, "structure": {"cell": {"a": 4.526}, "sites": [["Hf", "4a", 0, 0, 0], ["N", "4b", 0.5, 0.5, 0.5]], "relaxed_in": "rev-vdW-DF2", "starting_structure": "a measured one from the Crystallography Open Database"}, "notes_on_the_results": {"notes": ["Sound, from the elastic constants by VASP's rev-vdW-DF2: in a polycrystal 5.99 km/s lengthwise and 3.40 in shear, from a bulk modulus of 283 GPa, a shear modulus of 159 GPa and a density of 13.79 g/cm³. Its acoustic impedance is 82.6 MRayl.", "The three waves' speeds in km/s are 6.72, 2.89 and 2.89 along a. Over all directions they range from 2.89 to 6.72.", "Debye temperature: 490 K, from a mean speed of 3.72 km/s, which is over the single crystal's directions and weights the slowest waves most.", "Cahill's model gives 1.17 W/(m K) at 300 K for the conductivity that its lattice would have as a glass, which is roughly the least that it could have.", "In rev-vdW-DF2 it is a metal, whose electrons carry and scatter heat, so Slack's estimate is left out."]}, "run_times": {"this_calculation": ["The learned potential PET-OMat, finite-difference Hessian to precondition DFT's relaxation, 2 runs (2 atoms): 1 s each on 4 vCPUs (AMD EPYC).", "VASP, rev-vdW-DF2 relaxation in a fixed cell for the elastic constants, 2 runs (2 atoms, 25×25×25 k-mesh, 1 step): 78 s to 1.7 min each on 16 vCPUs.", "Together these used 48 vCPU-minutes."]}}